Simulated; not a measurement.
{"formula": "RbDy(CO3)2", "space_group": "C2/c", "property": "effective masses", "method": {"name": "r²SCAN without spin–orbit coupling or phonons, as the bare bands' conductivity masses, averaged over each edge's carriers at 300 K", "program": "Our DFT code and BoltzTraP2 26.3.1"}, "notes": ["A carrier's mass is the harmonic mean over directions.", "The distance to the next band is the least at one k-point, among the states within 0.1 eV of the edge.", "Real 4f levels, which are left out, can lie within the gap, and then take the place of a band edge.", "Coordinates of k are in the reciprocal axes of the conventional cell.", "The remaining notes are on the crystal's structure and ground state.", "Dy is calculated as trivalent, with its 4f electrons held in the core, so their moment and levels are left out. Its PAW file is pslibrary's, regenerated with an added f projector that was set by agreement with VASP.", "The gap in r²SCAN is usually too narrow, but the 4f levels that are left out, above all Pr's and Tb's, can really lie inside a wide gap, and make the real one narrower still."], "caution": "Some of these results are doubtful; see the notes after them.", "structure": {"cell": {"a": 8.725, "b": 9.345, "c": 7.064, "beta": 110.82}, "sites": [["Rb", "4e", 0, 0.1096, 0.25], ["Dy", "4e", 0, 0.5952, 0.25], ["C", "8f", 0.2252, 0.3757, 0.247], ["O", "8f", 0.0824, 0.3803, 0.1006], ["O", "8f", 0.1731, 0.2237, 0.7396], ["O", "8f", 0.2461, 0.0234, 0.6218]], "relaxed_in": "r²SCAN", "starting_structure": "a calculated one from the Open Quantum Materials Database"}, "values": {"electron_mass_mₑ": 1.2, "electron_masses_by_direction_mₑ": {"at 4° from the normal to the bc plane": 0.95, "along b": 1.1, "at 4° from c": 2.3}, "electron_density_of_states_mass_mₑ": 1.3, "effective_density_of_conduction_states_at_300_K_per_cm3": 3.7e+19, "conduction_bottom_at": "zone-boundary point k = (0, 1, 0)", "distance_to_the_next_conduction_band_eV": 0.21, "hole_mass_mₑ": 3.8, "hole_masses_by_direction_mₑ": {"at 15° from [101]": 2.2, "along b": 3.7, "at 2° from [10−1]": 16}, "hole_density_of_states_mass_mₑ": 5.4, "effective_density_of_valence_states_at_300_K_per_cm3": 3.1e+20, "valence_top_at": "zone-boundary point k = (0, 1, 0)", "distance_to_the_next_valence_band_eV": 0.22}, "ground_state": {"method": "r²SCAN", "program": "our DFT code", "energy_above_hull_meV_per_atom": 0, "magnetic_order_without_4f_moments": "none"}, "notes_on_the_results": {"on_the_method": {"known_error": "We have no test on bands as narrow as its holes', whose masses depend strongly on the functional, and whose real carriers often hop as small polarons."}}, "run_times": {"this_property": ["Our DFT code, r²SCAN single point with band energies, 5 runs (20 atoms, 45 k-points): from 9 s (bands at 72 k-points) to 48 s (bands at 320 k-points) on 16 vCPUs, summing to 1.8 min.", "BoltzTraP2, band interpolation and Boltzmann transport (20 atoms, 6 bands, 563 irreducible k-points): 10 s on 4 vCPUs (AMD EPYC).", "Together these used 29 vCPU-minutes."]}}